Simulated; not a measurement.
{"formula": "Hf3TiC4", "space_group": "Pm-3m", "property": "relaxed structure and formation energy", "method": {"name": "r²SCAN", "program": "dft", "known_error": "On alloys and other crystals with few anions or none in our tests, it missed measured formation enthalpies by 0.05 eV per atom and volumes by 1.5% on average. Its competing phases and elements may have used any of our builds. Put on one zero, their energies agreed within 0.13 meV per atom in nine of ten, but about one magnetic run in fifty ended in another state."}, "notes": ["A learned potential took the relaxation's first steps, and DFT finished it. No distortion of lower symmetry was looked for, except any that an order of spins or orbitals brings, so the crystal may be unstable against one.", "The values with spin–orbit coupling rest on a further run, with no atom moved. All the others leave it out.", "The hull is built from a list of measured and predicted phases of these elements, in the same method. Most of those were relaxed by a learned potential and then loosely by DFT, which in a few left the potential's cell as it was.", "In our tests the cohesive energies of 22 transition metals missed by 0.4 eV per atom on average, and a compound carries its elements' errors in proportion.", "The states at the Fermi level are averaged over about 0.1 eV.", "A label such as C1 counts that element's sites, in the structure's order.", "The formation energy is relative to hcp Hf, ω-Ti (lower in r²SCAN than its usual form) and graphite.", "Our list of phases has no other structure of this formula, so none was compared."], "structure": {"cell": {"a": 4.575}, "sites": [["Hf", "3c", 0, 0.5, 0.5], ["Ti", "1a", 0, 0, 0], ["C", "1b", 0.5, 0.5, 0.5], ["C", "3d", 0.5, 0, 0]], "relaxed_in": "r²SCAN", "before_relaxation": {"source": "a calculated one from the Alexandria database", "space_group": "Pm-3m", "cell": {"a": 4.585}, "sites": [["Hf", "3c", 0, 0.5, 0.5], ["Ti", "1a", 0, 0, 0], ["C", "1b", 0.5, 0.5, 0.5], ["C", "3d", 0.5, 0, 0]]}}, "values": {"formation_energy_eV_per_atom": -1.012, "energy_above_hull_meV_per_atom": 47, "cohesive_energy_eV_per_atom": 7.79, "band_gap_eV": 0.0, "states_at_fermi_level_per_eV_per_atom": 0.12, "unenhanced_sommerfeld_coefficient_mJ_per_K2_per_mol_of_atoms": 0.28, "density_g_per_cm3": 10.95, "volume_Å3_per_atom": 11.97, "magnetic_order": "none", "formation_energy_with_spin_orbit_eV_per_atom": -1.015, "band_gap_with_spin_orbit_eV": 0.0, "states_at_fermi_level_with_spin_orbit_per_eV_per_atom": 0.12, "dimensions_of_bonding": 3, "is_polar": false, "nearest_neighbours_Å": {"Hf–C": 2.29, "Ti–C": 2.29}, "neighbours": {"Hf": "6 C at 2.29 Å, 8 Hf at 3.24 Å and 4 Ti at 3.24 Å [HfC₆ octahedron]", "Ti": "6 C at 2.29 Å and 12 Hf at 3.24 Å [TiC₆ octahedron]", "C1": "6 Hf at 2.29 Å", "C2": "4 Hf at 2.29 Å and 2 Ti at 2.29 Å"}, "lowest_mixture_of_other_formulas": [{"formula": "HfC", "space_group": "Fm-3m", "share_of_atoms": 0.75, "formation_energy_eV_per_atom": -1.086, "structure_is_from": "the Materials Project"}, {"formula": "TiC", "space_group": "Fm-3m", "share_of_atoms": 0.25, "formation_energy_eV_per_atom": -0.98, "structure_is_from": "the Materials Project"}], "energy_above_that_mixture_meV_per_atom": 47}, "notes_on_the_results": {"notes": ["Through its 6 C, Hf shares edges with 8 Hf and 4 Ti, and corners with 6 Hf (Hf–C–Hf 180°). Through its 6 C, Ti shares edges with 12 Hf, and corners with 6 Ti (Ti–C–Ti 180°).", "No lower state came from starting with parallel spins.", "Its electrons could fill whole bands, but these overlap the next by at least 0.84 eV."]}, "run_times": {"relaxation_and_ground_state": ["The learned potential PET-MAD, first guess at the structure, which DFT may not use (8 atoms): 11 s on 4 vCPUs (Intel Xeon).", "r²SCAN single point, 5 runs (8 atoms): from 3 s (500 k-points, light settings) to 9 s (500 k-points, spin-polarised, light settings) on 4 vCPUs, summing to 32 s.", "r²SCAN relaxation (8 atoms, 500 k-points, 4 steps): 12 s on 4 vCPUs (Intel Xeon Platinum 8488C).", "r²SCAN single point with band energies, 4 runs (8 atoms, 500 k-points): from 5 s (bands at 18 k-points) to 15 s (bands at 91 k-points) on 4 vCPUs, summing to 38 s.", "r²SCAN single point with density of states (8 atoms, 256 k-points, 2,048-point k-mesh for the density of states): 6 s on 4 vCPUs (Intel Xeon 6975P-C).", "r²SCAN+SOC single point with density of states (8 atoms, 256 k-points, 2,048-point k-mesh for the density of states): 16 s on 4 vCPUs (AMD EPYC 9R45).", "Together these used 7.7 vCPU-minutes."]}}